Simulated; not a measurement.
{"formula": "CaV2O5", "space_group": "Pmmn", "property": "magnetic ground state among collinear orders", "method": {"name": "r²SCAN+U (U = 1 eV on V)", "program": "dft", "known_error": "On oxides and halides with a U in our tests, it told rightly whether a magnet has a net moment or is an antiferromagnet in 158 of 184, missed measured ordered moments by 0.3 μB on average, and gave an order to 10 of 11 that really have none."}, "notes": ["The moments are spins alone, and a site's is that within a sphere whose radius is about 0.4 of its atom's shortest bond.", "A label such as O3 counts that element's sites, in the structure's order.", "A U can give moments to a compound with one d electron that really has none, as it does the metal SrVO₃, and VO₂, whose ions really pair."], "caution": "Some of these results are doubtful; see the notes after them.", "values": {"magnetic_order": "antiferromagnetic", "kind_of_order_is_decided_in_this_method": true, "net_moment_μB_per_formula_unit": 0.0, "site_moments_μB": {"V": [0.71, -0.71], "O3": [0.08, -0.08]}, "list_of_orders": [{"order": "the ground state's order (spins opposed in none of the V–V pairs at 3.03 Å, all at 3.47 Å, none at 3.57 Å, none at 4.77 Å, none at 4.96 Å and all at 4.98 Å)", "energy_meV_per_magnetic_atom": -13.8}, {"order": "spins opposed in none of the V–V pairs at 3.03 Å, all at 3.47 Å, none at 3.57 Å, all at 4.77 Å, all at 4.96 Å and all at 4.98 Å", "energy_meV_per_magnetic_atom": -13.7}, {"order": "spins opposed in half of the V–V pairs at 3.03 Å, all at 3.47 Å, all at 3.57 Å, half at 4.77 Å, all at 4.96 Å and none at 4.98 Å", "energy_meV_per_magnetic_atom": -12.1}, {"order": "spins opposed in half of the V–V pairs at 3.03 Å, all at 3.47 Å, all at 3.57 Å, half at 4.77 Å, none at 4.96 Å and none at 4.98 Å", "energy_meV_per_magnetic_atom": -12.1}, {"order": "spins opposed in all of the V–V pairs at 3.03 Å, all at 3.47 Å, none at 3.57 Å, all at 4.77 Å, none at 4.96 Å and all at 4.98 Å", "energy_meV_per_magnetic_atom": -2.8}, {"order": "parallel spins", "energy_meV_per_magnetic_atom": 0}]}, "structure": {"origin_choice": 2, "cell": {"a": 3.57, "b": 11.334, "c": 4.94}, "sites": [["Ca", "2a", 0.25, 0.25, 0.1527], ["V", "4e", 0.25, 0.5966, 0.3876], ["O", "2b", 0.25, 0.75, 0.546], ["O", "4e", 0.25, 0.0745, 0.4645], ["O", "4e", 0.25, 0.624, 0.0597]], "relaxed_in": "r²SCAN+U (U = 1 eV on V)", "starting_structure": "a calculated one from the Materials Project"}, "measured": ["Measurements find no magnetic order, by magnetisation and electron spin resonance (with a spin-singlet ground state; Onoda and Nishiguchi, Journal of Solid State Chemistry, 1996)."], "ground_state": {"method": "r²SCAN+U", "program": "dft", "energy_above_hull_meV_per_atom": 0}, "notes_on_the_results": {"notes": ["By their coarse meshes of k-points, the list's energies can be several meV off.", "Spins are parallel out to 3.04 Å, and opposed in all of the V–V pairs at 3.48 Å and in none at 3.57 Å. The spins form (010) layers 2.2 to 3.5 Å apart, two up and two down.", "This is the lowest state found from 14 collinear starts. The list's distances and energies, per V, are from rougher runs with fewer k-points, on the structure relaxed from parallel spins. With the two compared states relaxed and with the full k-points, this state lies 14.7 meV per V below parallel spins. The list leaves out further states, from −2.7 up.", "The electrons with a U may settle in several states, and this is the lowest that a search found in this cell."]}}